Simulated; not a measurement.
{"formula": "TlFe2I8", "space_group": "C2/m", "property": "orbital make-up of the electronic states", "method": {"name": "r²SCAN+U+rVV10 (U = 2.5 eV on Fe), with Löwdin's projections of the states", "program": "our DFT code", "known_error": "In our tests on eleven compounds of Cr to Ni, VASP's U, which acts on other orbitals than our DFT code's, gave the d states 1 to 9 points more of the valence edge, in one made the lowest empty state another band's, and moved the d states' centre up by up to 0.4 eV and the anion's p down by up to 0.6 in the five where those were compared, while another choice of orbitals often changes a share by 10 to 60% of itself."}, "notes": ["Our DFT code projects the states on free atoms' orbitals, made orthogonal by Löwdin's method, and our own script averages over energy, so counts and shares are approximate.", "A shell's centre is the mean energy of the middle 80% of its filled states, over all its element's atoms, and its marks are the means around their 10% and 90% points. Its count includes its share of the bonds, so a formally empty shell has one too.", "Energies are from the valence-band top, and states are counted down to −12 eV, or −17 for Tl 6s, Tl 6p and I 5p. A shell may have gaps between its marks, so its centre is a mean and needn't be a level. Weight in a distant band can pull a mark far out, and the centre too.", "The U lowers the filled states of the shell that it acts on and raises the empty ones, so these figures depend on its size.", "The shares of the highest filled and the lowest empty state are means over any states that are degenerate with them. Those within 0.3 eV can differ, since a flatter band nearby can outweigh that state.", "The rest of the states lies in shells that aren't named, such as most elements' outer s, or in no orbital, as between the atoms. Most metals' empty p shells aren't projected on, so their neighbours' counts and shares take in part of that weight.", "These states are calculated without spin–orbit coupling, which would split I 5p and Tl 6p.", "The remaining notes are on the crystal's structure and ground state.", "In our tests on five chlorides and bromides, the gap in r²SCAN with a U was up to 1.5 eV too narrow.", "r²SCAN+U+rVV10 can choose the wrong magnetic order, or give one to a crystal that really has none."], "caution": "The crystal's structure or ground state is in some doubt; see the notes after the results.", "values": {"filled_shells": {"Tl 6s": {"electrons_per_atom": 1.6, "centre_eV": -5.01, "lower_mark_eV": -7.3, "upper_mark_eV": -0.5}, "Tl 6p": {"electrons_per_atom": 1.4, "centre_eV": null, "lower_mark_eV": null, "upper_mark_eV": -1.5}, "Fe 3d": {"electrons_per_atom": 6.1, "centre_eV": -5.76, "lower_mark_eV": -6.5, "upper_mark_eV": -1.7}, "I 5p": {"electrons_per_atom": 5.3, "centre_eV": -1.87, "lower_mark_eV": -3.6, "upper_mark_eV": -0.7}}, "shares_within_0.3_eV_of_the_valence_band_top_percent": {"I 5p": 63, "Tl 6s": 19, "Fe 3d": 16, "the rest": 2}, "shares_within_0.3_eV_of_the_conduction_band_bottom_percent": {"I 5p": 66, "Tl 6s": 28, "Fe 3d": 5, "the rest": 2}, "shares_of_the_highest_filled_state_percent": {"I 5p": 66, "Tl 6s": 19, "Fe 3d": 13, "the rest": 2}, "shares_of_the_lowest_empty_state_percent": {"I 5p": 64, "Tl 6s": 29, "Fe 3d": 4, "the rest": 2}}, "structure": {"cell": {"a": 14.787, "b": 8.554, "c": 7.092, "beta": 95.89}, "sites": [["Tl", "2a", 0, 0, 0], ["Fe", "4i", 0.1829, 0, 0.6296], ["I", "4i", 0.1824, 0, 0.2674], ["I", "4i", 0.3477, 0, 0.7601], ["I", "8j", 0.0958, 0.2384, 0.7418]], "relaxed_in": "r²SCAN+U+rVV10 (U = 2.5 eV on Fe)", "starting_structure": "a calculated one from the Alexandria database"}, "ground_state": {"method": "r²SCAN+U+rVV10", "program": "our DFT code", "energy_above_hull_meV_per_atom": 107, "magnetic_order": "antiferromagnetic"}, "notes_on_the_results": {"notes": ["Part of Tl 6p lies far down, among the s bands, which pull its lower mark down to −12.5 eV, and can pull its centre too, which comes out at −4.95 eV, so neither is given as a value.", "The remaining notes are on the crystal's structure and ground state.", "The electrons with a U may settle in several states, and this is the lowest that a search found in this cell.", "The ground state's band edges weren't searched for again with spin–orbit coupling, so its gap with that may be too wide."]}, "run_times": {"this_property": ["Our DFT code, r²SCAN+U+rVV10 single point with density of states (22 atoms, 48 k-points, 224-point k-mesh for the density of states, spin-polarised): 7.6 min on 16 vCPUs (Intel Xeon)."]}}